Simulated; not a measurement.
{"material": "monolayer PtS₂ on PdTe₂", "family": "contacts to monolayer semiconductors", "design": {"channel": "PtS2", "contact": "PdTe2", "face": null}, "system": "monolayer PtS₂ on PdTe₂", "channel": "PtS₂", "contact": "PdTe₂", "contact_structure": "1T", "contact_face": "(0001)", "method": "One unstrained sheet on a slab of the contact, relaxed in r²SCAN+rVV10 by our DFT code, with 0.1 eV of Gaussian smearing, from a structure that the learned potential PET-MAD had chosen and relaxed. The free sheet's HSE06 band edges, with spin–orbit shifts from r²SCAN in VASP, are placed by the electrostatic potential at the sheet's innermost atoms. The values are the cells' weighted mean.", "check_against_measurements": {"summary": "Against published spectra of 18 monolayers on clean conductors (such as those of Bruix et al.), hole barriers were 0.20 eV off (root mean square, and 0.64 at worst), and the change from one channel to another 0.13 eV off, while three monolayer transistors' electron barriers (Xing et al. and Liu et al.) were 0.16 to 0.63 eV under the calculated ones. The change from one contact to another is much less sure: in those spectra it was 0.23 eV off, no better than predicting no change (0.20), and in devices, mostly of thicker flakes that were calculated as one sheet, it was 0.34 eV off against 0.42, a gain that rests on one laboratory's series, with only 5 of 14 large calculated changes measured at half their size or more. One more measured contact gave no result, as its relaxation didn't settle. A later comparison, with one spectrum each of MoSSe, WSSe, PtTe₂, phosphorene, arsenene and PbI₂ (such as that of Sakano et al.), was worse: their hole barriers were 0.38 eV off (0.73 for phosphorene), and a change of channel 0.41 eV, against 0.73 for predicting none. Beyond those, only the dichalcogenides of Mo and W, PtSe₂, InSe and GaSe were compared. The other properties, the metallic compounds and most of the other contacts weren't.", "properties": {"electron barrier": {"bar": "missed, with an error of 0.23 eV in a change of contact in spectra, against 0.20 for predicting no change, though it met the bar in devices and, over all the spectra, for a change of channel", "least_change_taken_as_resolved": "0.45 eV"}, "hole barrier": {"bar": "missed, with an error of 0.23 eV in a change of contact in spectra, against 0.20 for predicting no change, though it met the bar in devices and, over all the spectra, for a change of channel", "least_change_taken_as_resolved": "0.45 eV"}}, "failed": {"a barrier's change between two contacts, against spectra": "an error in a change of 0.23 eV, against a bar of 0.40 and 0.20 for predicting no change, though it beat that against devices"}}, "limits": "This is an ideal, clean and static contact to an undoped sheet, unlike a metal that is evaporated straight onto one. The free sheet's edges are moved rigidly, which leaves out the contact's screening of the gap and the mixing of their states. Barriers read from transistors can be far lower. Only pure Fe, Co and Ni have spin, and no charge density wave is looked for, though a contact's free top layer can relax into one. The sheet can shift one thin slab's work function by up to about 0.3 eV.", "definitions": "The electron barrier is the sheet's conduction edge less the Fermi level, and the hole barrier the Fermi level less its valence edge. The spacing is between the two facing planes of atoms. The work of separation parts the two without letting either relax.", "free_sheet": {"structure": "1T", "lattice_A": [3.523, 3.523], "ionisation_energy_eV": 6.964, "electron_affinity_eV": 4.313}, "values": {"electron_barrier_eV": 0.727, "hole_barrier_eV": 1.923, "work_function_of_slab_underside_eV": 4.794, "vacuum_level_change_on_adding_sheet_eV": 0.243, "rigid_work_of_separation_J_per_m2": 0.28, "spacing_between_outer_planes_A": 3.272}, "cells": [{"contact_thickness": "2 layers", "contact_strains": [0.0045, 0.0045], "area_A2": 43.0, "weight": 0.751, "values": {"electron_barrier_eV": 0.726, "hole_barrier_eV": 1.924, "work_function_of_slab_underside_eV": 4.792, "vacuum_level_change_on_adding_sheet_eV": 0.244, "rigid_work_of_separation_J_per_m2": 0.282, "spacing_between_outer_planes_A": 3.247}, "largest_force_eV_per_A": 0.003, "structure_from_learned_potential": {"cell_A": [[7.047, 0.0, 0.0], [-3.523, 6.103, 0.0], [0.0, 0.0, 27.604]], "symbols": ["Pt", "S", "S", "Pt", "S", "S", "Pt", "S", "S", "Pt", "S", "S", "Te", "Te", "Te", "Pd", "Pd", "Pd", "Te", "Te", "Te", "Te", "Te", "Te", "Pd", "Pd", "Pd", "Te", "Te", "Te"], "positions_A": [[4.745, 0.122, 19.34], [4.756, 2.158, 20.6], [6.5, 1.158, 18.104], [2.988, 3.167, 19.343], [2.975, 5.199, 20.6], [4.744, 4.19, 18.083], [8.258, 0.119, 19.343], [8.267, 2.157, 20.604], [10.014, 1.124, 18.112], [6.509, 3.181, 19.342], [6.501, 5.218, 20.6], [8.286, 4.189, 18.106], [0.033, -0.046, 15.024], [3.568, 2.098, 15.02], [-0.053, 4.079, 15.022], [1.181, 2.043, 13.7], [4.706, 4.079, 13.597], [1.181, 6.112, 13.697], [5.897, 2.018, 12.328], [2.326, 4.078, 12.326], [-1.15, 6.142, 12.322], [0.0, 0.0, 9.707], [3.523, 2.034, 9.707], [0.0, 4.068, 9.707], [1.174, 2.034, 8.367], [4.698, 4.068, 8.367], [1.174, 6.102, 8.367], [5.872, 2.034, 7.0], [2.349, 4.068, 7.0], [-1.174, 6.102, 7.0]]}, "structure_after_dft": {"cell_A": [[7.047, 0.0, 0.0], [-3.523, 6.103, 0.0], [0.0, 0.0, 27.604]], "symbols": ["Pt", "S", "S", "Pt", "S", "S", "Pt", "S", "S", "Pt", "S", "S", "Te", "Te", "Te", "Pd", "Pd", "Pd", "Te", "Te", "Te", "Te", "Te", "Te", "Pd", "Pd", "Pd", "Te", "Te", "Te"], "positions_A": [[4.739, 0.112, 19.407], [4.747, 2.143, 20.661], [6.498, 1.143, 18.166], [2.98, 3.159, 19.412], [2.968, 5.191, 20.661], [4.738, 4.179, 18.157], [8.256, 0.11, 19.413], [8.262, 2.145, 20.663], [10.012, 1.118, 18.17], [6.502, 3.168, 19.413], [6.5, 5.207, 20.661], [8.274, 4.177, 18.167], [0.024, -0.035, 14.921], [3.552, 2.085, 14.914], [-0.044, 4.075, 14.919], [1.177, 2.041, 13.584], [4.701, 4.077, 13.513], [1.178, 6.109, 13.586], [5.885, 2.026, 12.231], [2.334, 4.074, 12.23], [-1.163, 6.126, 12.228], [0.0, 0.0, 9.714], [3.523, 2.034, 9.714], [0.0, 4.068, 9.714], [1.174, 2.034, 8.384], [4.698, 4.068, 8.384], [1.174, 6.102, 8.384], [5.872, 2.034, 7.016], [2.349, 4.068, 7.016], [-1.174, 6.102, 7.016]]}}, {"contact_thickness": "2 layers", "contact_strains": [-0.0136, -0.0136], "area_A2": 96.75, "weight": 0.249, "values": {"electron_barrier_eV": 0.731, "hole_barrier_eV": 1.919, "work_function_of_slab_underside_eV": 4.803, "vacuum_level_change_on_adding_sheet_eV": 0.241, "rigid_work_of_separation_J_per_m2": 0.274, "spacing_between_outer_planes_A": 3.345}, "largest_force_eV_per_A": 0.001, "structure_from_learned_potential": {"cell_A": [[10.57, 0.0, 0.0], [-5.285, 9.154, 0.0], [0.0, 0.0, 27.939]], "symbols": ["Pt", "S", "S", "Pt", "S", "S", "Pt", "S", "S", "Pt", "S", "S", "Pt", "S", "S", "Pt", "S", "S", "Pt", "S", "S", "Pt", "S", "S", "Pt", "S", "S", "Te", "Te", "Te", "Te", "Te", "Te", "Te", "Pd", "Pd", "Pd", "Pd", "Pd", "Pd", "Pd", "Te", "Te", "Te", "Te", "Te", "Te", "Te", "Te", "Te", "Te", "Te", "Te", "Te", "Te", "Pd", "Pd", "Pd", "Pd", "Pd", "Pd", "Pd", "Te", "Te", "Te", "Te", "Te", "Te", "Te"], "positions_A": [[2.802, 6.311, 19.641], [2.824, 8.338, 20.912], [4.557, 7.338, 18.383], [1.047, 9.358, 19.675], [1.037, 11.406, 20.91], [2.803, 10.366, 18.406], [-0.72, 12.421, 19.638], [-0.722, 14.454, 20.888], [1.046, 13.434, 18.382], [6.32, 6.315, 19.636], [6.324, 8.348, 20.908], [8.088, 7.359, 18.44], [4.57, 9.365, 19.642], [4.561, 11.401, 20.902], [6.336, 10.396, 18.402], [2.796, 12.41, 19.642], [2.776, 14.438, 20.91], [4.546, 13.443, 18.405], [9.835, 6.312, 19.674], [9.845, 8.352, 20.939], [11.586, 7.322, 18.447], [8.089, 9.378, 19.672], [8.084, 11.428, 20.91], [9.869, 10.372, 18.443], [6.32, 12.424, 19.644], [6.325, 14.453, 20.912], [8.079, 13.43, 18.386], [-0.007, 0.018, 15.245], [3.715, 1.323, 15.251], [0.762, 3.904, 15.243], [-2.238, 6.476, 15.258], [7.573, 2.632, 15.243], [4.536, 5.238, 15.308], [1.563, 7.896, 15.249], [1.496, 1.744, 13.808], [5.278, 3.061, 13.883], [2.28, 5.676, 13.879], [-0.75, 8.283, 13.887], [-1.491, 4.348, 13.813], [6.048, 6.968, 13.885], [8.319, 0.46, 13.814], [-0.75, 2.185, 12.391], [3.023, 3.505, 12.483], [0.021, 6.121, 12.483], [-3.007, 8.702, 12.484], [6.791, 4.792, 12.491], [3.794, 7.412, 12.49], [6.025, 0.882, 12.488], [0.0, 0.0, 9.793], [3.775, 1.308, 9.793], [0.755, 3.923, 9.793], [-2.265, 6.538, 9.793], [7.55, 2.615, 9.793], [4.53, 5.231, 9.793], [1.51, 7.846, 9.793], [1.51, 1.744, 8.413], [5.285, 3.051, 8.413], [2.265, 5.667, 8.413], [-0.755, 8.282, 8.413], [-1.51, 4.359, 8.413], [6.04, 6.974, 8.413], [8.305, 0.436, 8.413], [-0.755, 2.18, 7.0], [3.02, 3.487, 7.0], [0.0, 6.102, 7.0], [-3.02, 8.718, 7.0], [6.795, 4.795, 7.0], [3.775, 7.41, 7.0], [6.04, 0.872, 7.0]]}, "structure_after_dft": {"cell_A": [[10.57, 0.0, 0.0], [-5.285, 9.154, 0.0], [0.0, 0.0, 27.939]], "symbols": ["Pt", "S", "S", "Pt", "S", "S", "Pt", "S", "S", "Pt", "S", "S", "Pt", "S", "S", "Pt", "S", "S", "Pt", "S", "S", "Pt", "S", "S", "Pt", "S", "S", "Te", "Te", "Te", "Te", "Te", "Te", "Te", "Pd", "Pd", "Pd", "Pd", "Pd", "Pd", "Pd", "Te", "Te", "Te", "Te", "Te", "Te", "Te", "Te", "Te", "Te", "Te", "Te", "Te", "Te", "Pd", "Pd", "Pd", "Pd", "Pd", "Pd", "Pd", "Te", "Te", "Te", "Te", "Te", "Te", "Te"], "positions_A": [[2.801, 6.311, 19.703], [2.817, 8.338, 20.963], [4.56, 7.334, 18.448], [1.042, 9.36, 19.73], [1.034, 11.403, 20.961], [2.801, 10.367, 18.464], [-0.723, 12.419, 19.7], [-0.723, 14.45, 20.944], [1.042, 13.431, 18.446], [6.32, 6.313, 19.699], [6.323, 8.344, 20.96], [8.087, 7.348, 18.483], [4.566, 9.363, 19.705], [4.56, 11.398, 20.957], [6.332, 10.389, 18.461], [2.795, 12.412, 19.705], [2.781, 14.439, 20.961], [4.549, 13.439, 18.463], [9.839, 6.312, 19.729], [9.844, 8.348, 20.982], [11.592, 7.324, 18.488], [8.086, 9.371, 19.727], [8.084, 11.419, 20.961], [9.861, 10.373, 18.484], [6.32, 12.42, 19.705], [6.325, 14.45, 20.962], [8.079, 13.431, 18.448], [-0.003, 0.011, 15.121], [3.734, 1.308, 15.109], [0.753, 3.912, 15.119], [-2.248, 6.503, 15.112], [7.558, 2.617, 15.12], [4.529, 5.233, 15.151], [1.531, 7.877, 15.106], [1.5, 1.744, 13.69], [5.28, 3.054, 13.73], [2.27, 5.668, 13.727], [-0.756, 8.281, 13.715], [-1.505, 4.35, 13.694], [6.04, 6.97, 13.73], [8.311, 0.445, 13.693], [-0.755, 2.18, 12.31], [3.02, 3.493, 12.352], [0.008, 6.102, 12.349], [-3.024, 8.709, 12.349], [6.79, 4.792, 12.357], [3.781, 7.408, 12.355], [6.034, 0.879, 12.351], [0.0, 0.0, 9.848], [3.775, 1.308, 9.848], [0.755, 3.923, 9.848], [-2.265, 6.538, 9.848], [7.55, 2.615, 9.848], [4.53, 5.231, 9.848], [1.51, 7.846, 9.848], [1.51, 1.744, 8.481], [5.285, 3.051, 8.481], [2.265, 5.667, 8.481], [-0.755, 8.282, 8.481], [-1.51, 4.359, 8.481], [6.04, 6.974, 8.481], [8.305, 0.436, 8.481], [-0.755, 2.18, 7.068], [3.02, 3.487, 7.068], [0.0, 6.102, 7.068], [-3.02, 8.718, 7.068], [6.795, 4.795, 7.068], [3.775, 7.41, 7.068], [6.04, 0.872, 7.068]]}}], "run_times": ["starting structure from the learned potential PET-MAD, 2 runs (30 to 69 atoms): 25 to 27 s each on 16 vCPUs (AMD EPYC, Intel Xeon).", "r²SCAN+rVV10 relaxation in our DFT code, 2 runs (30 to 69 atoms): 156 to 1,400 s each on 16 vCPUs (Intel Xeon).", "r²SCAN+rVV10 single point in our DFT code (30 atoms): 79 s on 16 vCPUs (AMD EPYC).", "r²SCAN+rVV10 single points on the whole and its two parts in our DFT code, 2 runs (30 to 69 atoms): 40 to 148 s each on 16 vCPUs (AMD EPYC, Intel Xeon).", "r²SCAN+rVV10 single point in our DFT code (69 atoms): 117 s on 60 vCPUs (AMD EPYC)."]}